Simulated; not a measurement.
{"formula": "MnGaAlSe4", "space_group": "I-4", "property": "dielectric response", "method": {"name": "r²SCAN+rVV10 finite displacements for the vibrations and the Born charges, by forces and Berry phases, and HSE06 perturbation theory for the electronic permittivity, at 0 K, in its magnetic order and averaged over that order's domains", "program": "dft", "known_error": "In our tests of this method on magnetic insulators in which HSE06 gave a value, most of them with a U, the electronic permittivity was typically 5% from the measured one (12 crystals, whose mean errors reached 10%), and the static one typically 7% (15, many measured at room temperature, whose mean errors reached 21%)."}, "notes": ["Perturbation theory here doesn't take r²SCAN with spin, so the electronic permittivity is HSE06's, on the same structure.", "The indices and the reflectance, at normal incidence, hold well below the gap and above the vibrations, and the polarisability is by Clausius and Mossotti's relation. A single permittivity is a mean over directions, and the single index and the reflectance follow from the mean electronic permittivity. The principal indices are listed lowest first, and the birefringence is their spread.", "Tensors have x along a and y in the plane of a and b, and a Born tensor is that of the atom at its site's listed position, with a row for each direction of the field.", "The listed frequencies are harmonic, at Γ and transverse, with each degenerate set given once. Stability away from Γ wasn't calculated.", "The static permittivity is for a cell that keeps its shape, so it leaves out any part from a piezoelectric strain.", "The remaining notes are on the crystal's structure and ground state.", "Without a U, the gap in r²SCAN+rVV10 of a compound with moments on an open d shell can be several times too narrow.", "r²SCAN+rVV10 can choose the wrong magnetic order, or give one to a crystal that really has none."], "structure": {"cell": {"a": 5.668, "c": 10.735}, "sites": [["Mn", "2a", 0, 0, 0], ["Ga", "2b", 0, 0, 0.5], ["Al", "2c", 0, 0.5, 0.25], ["Se", "8g", 0.2343, 0.2471, 0.6352]], "relaxed_in": "r²SCAN+rVV10", "starting_structure": "a calculated one from the Open Quantum Materials Database"}, "values": {"static_permittivity": 8.43, "electronic_permittivity": 5.81, "ionic_permittivity": 2.62, "refractive_index": 2.41, "principal_refractive_indices": [2.408, 2.408, 2.416], "birefringence": 0.009, "reflectance_below_the_gap": 0.171, "electronic_polarisability_Å3_per_formula_unit": 25.4, "static_permittivity_tensor": [[8.35, 0, 0], [0, 8.35, 0], [0, 0, 8.6]], "electronic_permittivity_tensor": [[5.8, 0, 0], [0, 5.8, 0], [0, 0, 5.84]], "born_charges_e": [{"site": "Mn", "mean": 1.91, "tensor": [[2.07, -0.24, 0], [0.24, 2.07, 0], [0, 0, 1.58]]}, {"site": "Ga", "mean": 2.64, "tensor": [[2.69, 0.39, 0], [-0.39, 2.69, 0], [0, 0, 2.54]]}, {"site": "Al", "mean": 2.51, "tensor": [[2.31, -0.34, 0], [0.34, 2.31, 0], [0, 0, 2.9]]}, {"site": "Se", "mean": -1.76, "tensor": [[-1.91, -0.36, -0.41], [-0.46, -1.63, 0.39], [-0.49, 0.39, -1.76]]}], "infrared_active_frequencies_cm-1": [78, 92, 112, 132, 214, 228, 238, 251, 323, 365], "permittivity_that_each_adds": [0.17, 0.03, 0.12, 0.11, 0.35, 0.29, 0.67, 0.23, 0.27, 0.38], "other_optical_frequencies_cm-1": [136, 180, 208], "highest_polar_longitudinal_frequency_cm-1": 385}, "ground_state": {"method": "r²SCAN+rVV10", "program": "dft", "energy_above_hull_meV_per_atom": 0, "magnetic_order": "antiferromagnetic"}, "notes_on_the_results": {"notes": ["Of the 2.62 that the ions add to the mean permittivity, 0.67 comes from the vibration at 238 cm⁻¹ (kinetic energy 51% Ga and 48% Se), 0.38 from that at 365 cm⁻¹ (83% Al and 16% Se) and 0.35 from that at 214 cm⁻¹ (62% Mn and 35% Se). The lowest vibration that adds 0.1 or more is at 78 cm⁻¹ (74% Se and 18% Mn), and adds 0.17. The polar vibrations' mean frequency, weighted by what each adds and taken over inverse squares, is 179 cm⁻¹.", "The lowest optical vibration's kinetic energy is 74% Se and 18% Mn, and the highest one's 83% Al and 16% Se.", "For comparison, the crystal was relaxed again and calculated wholly in PBEsol, with a U of 3.9 eV on Mn, without dispersion forces. Its volume there is 0.3% larger. Its gap on the k-mesh is then 1.99 eV. That gives a mean electronic permittivity of 6.77 and a static one of 9.46, with the lowest vibration at 73 cm⁻¹. That relaxation, and any run in PBEsol with phonons or Berry phases, count in this record's times, but not in its values."]}, "run_times": {"this_property": ["r²SCAN+rVV10 finite-difference Γ-point phonons with their ground state (14 atoms, 60 k-points, spin-polarised): 9.4 min on 16 vCPUs (AMD EPYC).", "r²SCAN+rVV10 single point with Berry-phase polarisation, 43 runs (14 atoms, 75 k-points, spin-polarised): 18 to 35 s each on 16 vCPUs (AMD EPYC), summing to 20 min.", "HSE06 single point (14 atoms, 18 k-points, spin-polarised): 42 s on 16 vCPUs (AMD EPYC).", "HSE06 DFPT permittivity and Born charges with their ground state (14 atoms, 18 k-points, further k-points of its own for the field's response, spin-polarised): 17 min on 32 vCPUs (AMD EPYC).", "PBEsol+U single point (14 atoms, 32 k-points, spin-polarised): 20 s on 4 vCPUs (AMD EPYC).", "PBEsol+U single point (14 atoms, 126 k-points, spin-polarised): 21 s on 16 vCPUs (Intel Xeon).", "PBEsol+U relaxation (14 atoms, 32 k-points, spin-polarised, 5 steps): 17 s on 16 vCPUs (AMD EPYC).", "PBEsol+U single point with band energies, 3 runs (14 atoms, 126 k-points, spin-polarised): from 23 s (bands at 15 k-points) to 48 s (bands at 115 k-points) on 16 vCPUs (AMD EPYC), summing to 1.7 min.", "PBEsol+U DFPT Γ-point phonons, permittivity and Born charges with their ground state (14 atoms, 60 k-points, further k-points of its own for the field's response, spin-polarised): 2.7 min on 16 vCPUs (AMD EPYC).", "Together these used 19 vCPU-hours."]}}